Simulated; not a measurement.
{"formula": "CuSbS2", "space_group": "Pnma", "property": "relaxed structure and ground state", "method": {"name": "B3LYP", "program": "dft", "in_general": "The crystal is relaxed with density functional theory in a plane-wave PAW code, using B3LYP, a hybrid functional that was fitted to molecules, with a fifth of exact exchange, with spin. DFT starts from a learned potential's guess (PET-MAD or PET-OMat) where that lies near the starting structure, and from the starting structure too where the guess goes far. A few collinear magnetic orders are tried wherever a moment survives, and the relaxation keeps the starting symmetry unless such an order lowers it. All this is at 0 K, for perfectly ordered crystals, without zero-point energy, spin–orbit coupling, a Hubbard U or long-range dispersion forces. Here r²SCAN relaxes each crystal first and searches its magnetic orders. B3LYP then relaxes it again on a coarser k-mesh, and its energy is corrected to the usual mesh by the change that r²SCAN shows between the two. In HSE06, where we tested it, that leaves an error of about 2 meV per atom in an insulator, and up to 20 in a metal. Where both functionals give a crystal no moments and a gap of over 0.15 eV, and r²SCAN shows that the coarser mesh displaces its structure, that is corrected in the same way."}, "structure": {"cell": {"a": 6.244, "b": 3.885, "c": 15.39}, "sites": [["Cu", "4c", 0.2589, 0.25, 0.1733], ["Sb", "4c", 0.2501, 0.25, 0.9231], ["S", "4c", 0.1381, 0.25, 0.321], ["S", "4c", 0.3676, 0.25, 0.6019]], "relaxed_in": "B3LYP", "starting_structure": "a measured one from the Crystallography Open Database", "before_relaxation": {"space_group": "Pnma", "cell": {"a": 6.016, "b": 3.797, "c": 14.499}, "sites": [["Cu", "4c", 0.2463, 0.25, 0.1721], ["Sb", "4c", 0.2755, 0.25, 0.9364], ["S", "4c", 0.131, 0.25, 0.3213], ["S", "4c", 0.376, 0.25, 0.596]]}}, "values": {"volume_Å3_per_atom": 23.33, "density_g_per_cm3": 4.44, "band_gap_eV": 1.79, "least_direct_gap_eV": 1.79, "magnetic_order": "none"}, "measured": ["Measured at an unlisted temperature: a = 6.016 Å, b = 3.797 Å and c = 14.499 Å (Razmara et al., Mineralogical Magazine, 1997; COD 9009503). The relaxed volume is 12.7% larger. In the measured cell, the relaxed fractional coordinates put every atom within 0.25 Å of its measured place."], "notes_on_the_results": {"notes": ["Relaxed CuSbS₂: space group Pnma, 16 atoms in the primitive cell, 23.33 Å³ per atom, 4.44 g/cm³", "Neighbours: Cu has 4 S (3 at 2.37 and 1 at 2.39 Å) [CuS₄ tetrahedron]. Sb has 3 S (1 at 2.42 and 2 at 2.59 Å) [SbS₃ trigonal pyramid]. S1 has 2 Cu at 2.37 and 2.39 Å and 2 Sb at 2.59 Å. S2 has 2 Cu at 2.37 Å and 1 Sb at 2.42 Å. The shortest Cu–Sb distance is 3.85 Å, Cu–Cu 3.88 Å and Sb–Sb 3.88 Å.", "The strongest bonds, judged by their lengths, form layers, and the shortest contact between those is Sb–S at 3.45 Å.", "Elemental Sb couldn't be calculated in B3LYP, so there is no formation energy.", "Magnetism: no moments. No lower state with moments came from a search in r²SCAN, or from a start with high spins in B3LYP.", "r²SCAN had relaxed the crystal to 20.99 Å³ per atom.", "Band gap (B3LYP): 1.79 eV, direct, at a point near k = (0.19, 0, 0). The valence bands are as high at Γ, to within 0.01 eV. On this structure r²SCAN's gap is 0.69 eV, and its least direct gap is 0.72 eV. Here k is in the reciprocal axes of the conventional cell."]}, "run_times": {"this_calculation": ["r²SCAN single point, 4 runs (16 atoms): from 12 s (24 k-points) to 31 s (24 k-points, spin-polarised) on 4 vCPUs (AMD EPYC), summing to 86 s.", "r²SCAN relaxation, 2 runs (16 atoms): 21 s (112 k-points, 2 steps) and 49 s (56 k-points, 13 steps) on 16 vCPUs.", "B3LYP single point, 4 runs (16 atoms, 24 k-points): from 73 s to 3.4 min (spin-polarised) on 16 vCPUs (AMD EPYC), summing to 9.1 min.", "B3LYP single point (16 atoms, 64 k-points): 51 s on 32 vCPUs (AMD EPYC).", "PBEsol+U single point (16 atoms, 8 k-points, spin-polarised): 15 s on 4 vCPUs (Intel Xeon).", "B3LYP relaxation (16 atoms, 24 k-points, 10 steps): 16 min on 16 vCPUs (AMD EPYC).", "r²SCAN single point with band energies (16 atoms, 80 k-points, bands at 94 k-points): 13 s on 16 vCPUs (AMD EPYC).", "r²SCAN single point with band energies (16 atoms, 80 k-points, bands at 12 k-points): 19 s on 4 vCPUs (AMD EPYC).", "B3LYP single point with band energies (16 atoms, 64 k-points, bands at 4 k-points): 2.5 min on 32 vCPUs (AMD EPYC).", "Together these used 8.9 vCPU-hours."]}}